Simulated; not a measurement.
{"formula": "La3Cu2Sn2", "space_group": "Immm", "property": "surface energy and work function", "of": {"face": "(1 0 1)", "termination": "half a plane of La, with La at 0.79 Å and Sn at 1.57 Å beneath it as cut"}, "method": {"name": "r²SCAN on a slab", "program": "dft", "known_error": "In our r²SCAN tests on four faces of Fe and Ni, work functions were 0.25 to 1.0 eV too low, and Fe's mean surface energy matched measurement; other magnets' are untested."}, "notes": ["The slab was started in the crystal's magnetic order, and no other was tried at the face.", "The surface stress is rough: in our test on one face of a metal, it went from 0.8 to 1.9 N/m with the mesh and the thickness.", "The cut leaves half of one plane on each side, and a face that ends in a whole plane can have very different values.", "The cut breaks 13.5 La–Cu (3.18 to 3.40 Å), 13.5 La–Sn (3.29 to 3.45 Å) and 4.5 La–La (4.12 Å) bonds per nm², for the two new faces together.", "The slab is bare and stoichiometric. A learned potential (PET-OMat) chose its cut and starting positions, from which r²SCAN relaxed it. A reconstruction may have been missed, and no other thickness was tried.", "The values leave out spin–orbit coupling."], "caution": "The crystal's structure or ground state is in some doubt; see the notes after the results.", "structure": {"cell": {"a": 4.463, "b": 4.538, "c": 19.081}, "sites": [["La", "2a", 0, 0, 0], ["La", "4j", 0.5, 0, 0.3185], ["Cu", "4i", 0, 0, 0.4371], ["Sn", "4j", 0.5, 0, 0.1379]], "relaxed_in": "r²SCAN", "starting_structure": "a calculated one from the Alexandria database", "slab": {"atoms": 42, "thickness_A": 13.0, "surface_cell": {"a": 4.54, "b": 19.6, "gamma": 90.0}}}, "values": {"surface_energy_J_per_m2": 1.05, "work_function_eV": 2.72, "tensile_surface_stress_averaged_over_directions_N_per_m": 0.6, "outer_atoms_move_out_from_slab_middle_A": {"La": -0.58}}, "ground_state": {"method": "r²SCAN", "program": "dft", "energy_above_hull_meV_per_atom": 58, "magnetic_order": "ferromagnetic", "kind_of_order_is_decided_in_this_method": false}, "notes_on_the_results": {"notes": ["Another cut of this face gives 1.05 J/m², as the mean of its two sides.", "The remaining notes are on the crystal's structure and ground state.", "DFT often gives a metal weak moments that the real one lacks, so this one's may not be real."]}, "run_times": {"this_property": ["The learned potential PET-OMat, first guess at the structure, which DFT may not use (7 atoms): 12 s on 4 vCPUs (AMD EPYC).", "The learned potential PET-OMat, screening and relaxations of candidate slabs, 3 runs (at most 96 atoms): from 46 s (1 face) to 2.4 min (14 faces) on 16 vCPUs, summing to 4.0 min.", "r²SCAN relaxation in a fixed cell (14 atoms, 72 k-points, spin-polarised, cell with vacuum, 5 steps): 8.1 min on 4 vCPUs (AMD EPYC 7R43).", "r²SCAN single point (14 atoms, 156 k-points, spin-polarised, cell with vacuum): 12 min on 4 vCPUs (AMD EPYC 7R43).", "r²SCAN single point (7 atoms, 1,092 k-points, spin-polarised): 6 s on one H100 GPU.", "r²SCAN relaxation in a fixed cell, 5 runs (spin-polarised, cell with vacuum): from 3.4 min (21 atoms, 32 k-points, 6 steps) to 40 min (42 atoms, 20 k-points, 7 steps) on 16 vCPUs, summing to 78 min.", "r²SCAN single point, 10 runs (spin-polarised): from 79 s (7 atoms, 1,080 k-points) to 26 min (42 atoms, 42 k-points, cell with vacuum) on 16 vCPUs, summing to 76 min.", "Together these used 43 vCPU-hours and 6 s of an H100.", "These runs were for 6 cuts of its faces together."]}}